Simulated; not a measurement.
{"formula": "Cu5FeS4", "space_group": "Pm", "property": "electric field gradients and quadrupole couplings", "method": {"name": "r²SCAN", "program": "dft", "known_error": "In our tests on 74 crystals, none a known magnet or with a U, 83 quadrupole couplings lay typically 10% from the measured ones, but small ones can be far off, and in four salts with nearly degenerate d orbitals Fe's Mössbauer splittings were mostly 1.6 to 3 times too large."}, "notes": ["The gradients are for atoms at rest. Vzz is the tensor's principal value of largest size. A coupling is the size of eQVzz/h, for the isotope's tabulated quadrupole moment Q (Stone, IAEA, INDC(NDS)-0833, 2021). A site's number counts its element's sites in the structure's order.", "The gradients are those of the magnetic state, whose order, uneven filling of the orbitals or slight distortion can give a site a gradient or an asymmetry that the structure's symmetry forbids. Where it makes a site's atoms differ, the largest is given. An NQR line leaves out the hyperfine field of that order, which would split it.", "The remaining notes are on the crystal's structure and ground state.", "r²SCAN can give a metal moments that are too large, or that the real one lacks, and can choose the wrong order."], "caution": "Some of these results are doubtful; see the notes after them.", "values": {"sites": {"Cu1": {"Vzz_1e21_V_per_m2": 1.63, "asymmetry": 0.47, "Vzz_axis": "at 89° to its shortest bond (to S)", "isotope": "63Cu", "quadrupole_coupling_size_MHz": 8.67, "highest_NQR_line_MHz": 4.5}, "Cu2": {"Vzz_1e21_V_per_m2": -2.54, "asymmetry": 0.7, "Vzz_axis": "towards a neighbouring S", "isotope": "63Cu", "quadrupole_coupling_size_MHz": 13.5, "highest_NQR_line_MHz": 7.3}, "Cu3": {"Vzz_1e21_V_per_m2": 1.9, "asymmetry": 0.52, "Vzz_axis": "along b", "isotope": "63Cu", "quadrupole_coupling_size_MHz": 10.1, "highest_NQR_line_MHz": 5.27}, "Cu4": {"Vzz_1e21_V_per_m2": 2.79, "asymmetry": 0.56, "Vzz_axis": "at 54° to its shortest bond (to S)", "isotope": "63Cu", "quadrupole_coupling_size_MHz": 14.8, "highest_NQR_line_MHz": 7.79}, "Cu5": {"Vzz_1e21_V_per_m2": 2.24, "asymmetry": 0.51, "Vzz_axis": "at 84° to its shortest bond (to S)", "isotope": "63Cu", "quadrupole_coupling_size_MHz": 11.9, "highest_NQR_line_MHz": 6.22}, "Fe": {"Vzz_1e21_V_per_m2": -3.28, "asymmetry": 0.15}, "S1": {"Vzz_1e21_V_per_m2": 3.11, "asymmetry": 0.31, "isotope": "33S", "quadrupole_coupling_size_MHz": 5.23, "highest_NQR_line_MHz": 2.66}, "S2": {"Vzz_1e21_V_per_m2": -4.2, "asymmetry": 0.12, "isotope": "33S", "quadrupole_coupling_size_MHz": 7.04, "highest_NQR_line_MHz": 3.53}, "S3": {"Vzz_1e21_V_per_m2": -3.43, "asymmetry": 0.28, "isotope": "33S", "quadrupole_coupling_size_MHz": 5.75, "highest_NQR_line_MHz": 2.91}, "S4": {"Vzz_1e21_V_per_m2": 3.3, "asymmetry": 0.11, "isotope": "33S", "quadrupole_coupling_size_MHz": 5.53, "highest_NQR_line_MHz": 2.77}}}, "structure": {"cell": {"a": 6.595, "b": 3.838, "c": 6.62, "beta": 108.9}, "sites": [["Cu", "1a", 0, 0, 0], ["Cu", "1a", 0.241, 0, 0.7375], ["Cu", "1a", 0.4958, 0, 0.4785], ["Cu", "1b", 0.764, 0.5, 0.7438], ["Cu", "1b", 1.0002, 0.5, 0.4763], ["Fe", "1b", 0.5112, 0.5, 1.0083], ["S", "1a", 0.3753, 0, 0.116], ["S", "1a", 0.8714, 0, 0.6016], ["S", "1b", 0.3846, 0.5, 0.6301], ["S", "1b", 0.8745, 0.5, 0.1162]], "relaxed_in": "r²SCAN", "starting_structure": "a calculated one from the Alexandria database"}, "ground_state": {"method": "r²SCAN", "program": "dft", "energy_above_hull_meV_per_atom": 61, "magnetic_order": "antiferromagnetic"}, "notes_on_the_results": {"notes": ["By Löwdin's projections, Cu2's d orbitals hold 9.79 electrons, and dxy + dx²−y² − (dxz + dyz)/2 − dz² is −0.02, with z along the axis of Vzz; Cu4's d orbitals hold 9.80 electrons, and dxy + dx²−y² − (dxz + dyz)/2 − dz² is +0.03, with z along the axis of Vzz; Cu5's d orbitals hold 9.80 electrons, and dxy + dx²−y² − (dxz + dyz)/2 − dz² is 0.00, with z along the axis of Vzz. These counts move charge from anions to cations, so they compare only between sites with like neighbours, and to about 0.03 electron. A positive imbalance makes Vzz more positive, but uneven p orbitals, which aren't counted, often outweigh it.", "At Fe, S1, S2, S3 and S4, a coarser mesh of k-points may change the gradient by up to a quarter, or by 0.04 × 10²¹ V/m² where it is small.", "The remaining notes are on the crystal's structure and ground state.", "The ground state's bands, in r²SCAN, touch or overlap only slightly, and that functional can close a real gap."]}, "run_times": {"this_property": ["r²SCAN single point with electric field gradients, 2 runs (20 atoms, spin-polarised): 1.7 min (300 k-points) and 1.7 min (576 k-points) on 16 vCPUs.", "r²SCAN single point (20 atoms, 300 k-points, spin-polarised): 3.0 min on 16 vCPUs (Intel Xeon).", "Together these used 1.7 vCPU-hours."]}}